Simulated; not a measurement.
{"formula": "LaCm3O4Cl4", "space_group": "Amm2", "property": "band gap", "method": {"name": "HSE06, without phonons or spin–orbit coupling, but for the values that name the coupling", "program": "dft", "known_error": "We have no test on such magnets, and in our tests on four magnetic dioxides of actinides HSE06 missed the measured gap by 0.3 eV on average."}, "notes": ["Whether the gap is direct is judged in the zone of the magnetic cell, which is twice as large as the crystal's primitive cell and folds its bands.", "That is with the moments along c, and is only an estimate, since a magnet's band edges may be other states in the two methods.", "The remaining notes are on the crystal's structure and ground state.", "Nearly all the compounds of Cm from which the hull is built are copies of like elements' compounds, so a missing competing phase is likelier than usual.", "r²SCAN can choose the wrong magnetic order, or give one to a crystal that really has none."], "structure": {"cell": {"a": 4.023, "b": 8.037, "c": 13.722}, "sites": [["La", "2a", 0, 0, 0], ["Cm", "2a", 0, 0, 0.4953], ["Cm", "4e", 0.5, 0.2501, 0.8231], ["O", "2b", 0.5, 0, 0.4096], ["O", "2b", 0.5, 0, 0.9084], ["O", "4d", 0, 0.2466, 0.4089], ["Cl", "2a", 0, 0, 0.2267], ["Cl", "2a", 0, 0, 0.7259], ["Cl", "4e", 0.5, 0.2458, 0.5958]], "relaxed_in": "r²SCAN", "starting_structure": "a guess, made by putting other elements into another crystal's structure, with its cell estimated from like compounds, by learned potentials and a fit to DFT's volumes"}, "values": {"band_gap_eV": 5.51, "gap_type": "indirect", "least_direct_gap_eV": 5.7, "band_gap_with_spin_orbit_eV": 5.15}, "ground_state": {"method": "r²SCAN", "program": "dft", "energy_above_hull_meV_per_atom": 4, "band_gap_eV": 3.81, "band_gap_with_spin_orbit_eV": 3.45, "magnetic_order": "antiferromagnetic"}, "notes_on_the_results": {"notes": ["The gap with spin–orbit coupling is HSE06's, less the 0.36 eV that the coupling takes from the gap in r²SCAN on this structure."]}, "run_times": {"this_property": ["HSE06 single point with band energies (24 atoms, 18 k-points, bands at 8 k-points, spin-polarised): 13 min on 16 vCPUs (Intel Xeon)."]}}